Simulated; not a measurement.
{"formula": "Ca4Te3Br2", "space_group": "C2/m", "property": "orbital make-up of the electronic states", "method": {"name": "r²SCAN+rVV10, with Löwdin's projections of the states", "program": "our DFT code", "known_error": "In our tests on 61 crystals, our DFT code and VASP agreed within 0.05 eV on a centre and 1 point on a share nine times in ten, but another choice of orbitals often changes a share by 10 to 60% of itself, and typically moves a centre by 0.1 eV, or by 0.3 for an early metal's d and 0.7 for a metal's p."}, "notes": ["Our DFT code projects the states on free atoms' orbitals, made orthogonal by Löwdin's method, and our own script averages over energy, so counts and shares are approximate.", "A shell's centre is the mean energy of the middle 80% of its filled states, over all its element's atoms, and its marks are the means around their 10% and 90% points. Its count includes its share of the bonds, so a formally empty shell has one too.", "Energies are from the valence-band top, and states are counted down to −17 eV. A shell may have gaps between its marks, so its centre is a mean and needn't be a level. Weight in a distant band can pull a mark far out, and the centre too.", "The shares of the highest filled and the lowest empty state are means over any states that are degenerate with them. Those within 0.3 eV can differ, since a flatter band nearby can outweigh that state.", "The rest of the states lies in shells that aren't named, such as most elements' outer s, or in no orbital, as between the atoms. Most metals' empty p shells aren't projected on, so their neighbours' counts and shares take in part of that weight.", "The empty d shell of Ca is projected on for the shares, and not for the counts.", "The d shell of Ca is wide enough to take in part of the neighbours' states, so its weight in the filled states can be too high.", "These states are calculated without spin–orbit coupling, which would split Br 4p and Te 5p.", "The remaining notes are on the crystal's structure and ground state.", "The gap in r²SCAN+rVV10 is typically 20 to 30% too narrow, by our tests.", "With spin–orbit coupling a gap in r²SCAN+rVV10 is usually too narrow, so it needn't be nearer the real one than the gap without."], "values": {"filled_shells": {"Te 5s": {"electrons_per_atom": 1.8, "centre_eV": -9.67, "lower_mark_eV": -10.1, "upper_mark_eV": -9.5}, "Te 5p": {"electrons_per_atom": 5.4, "centre_eV": -1.17, "lower_mark_eV": -2.3, "upper_mark_eV": -0.4}, "Br 4p": {"electrons_per_atom": 5.7, "centre_eV": -3.42, "lower_mark_eV": -4.1, "upper_mark_eV": -2.6}}, "shares_within_0.3_eV_of_the_valence_band_top_percent": {"Te 5p": 84, "Ca 3d": 11, "Br 4p": 3, "the rest": 1}, "shares_within_0.3_eV_of_the_conduction_band_bottom_percent": {"Ca 3d": 88, "Te 5p": 2, "Br 4p": 1, "the rest": 9}, "shares_of_the_highest_filled_state_percent": {"Te 5p": 89, "Ca 3d": 7, "Br 4p": 3, "the rest": 1}, "shares_of_the_lowest_empty_state_percent": {"Ca 3d": 89, "Br 4p": 2, "Te 5p": 1, "the rest": 9}}, "structure": {"cell": {"a": 14.814, "b": 4.428, "c": 11.018, "beta": 123.61}, "sites": [["Ca", "4i", 0.22, 0, 0.3033], ["Ca", "4i", 0.3993, 0, 0.0991], ["Te", "2a", 0, 0, 0], ["Te", "4i", 0.1809, 0, 0.783], ["Br", "4i", 0.3777, 0, 0.6198]], "relaxed_in": "r²SCAN+rVV10", "starting_structure": "a calculated one from the Alexandria database"}, "ground_state": {"method": "r²SCAN+rVV10", "program": "our DFT code", "energy_above_hull_meV_per_atom": 44, "magnetic_order": "none"}, "run_times": {"this_property": ["Our DFT code, r²SCAN+rVV10 single point with density of states, 2 runs (9 atoms, 6×6×6 k-mesh, 14×14×14 k-mesh for the density of states): 2.1 to 2.5 min each on 16 vCPUs (Intel Xeon).", "Of these, the runs added for the analysis of the shells (methods run: r²SCAN+rVV10) used 33 vCPU-minutes.", "Of these, the runs added for the analysis of the band edges (methods run: r²SCAN+rVV10) used 40 vCPU-minutes.", "A calculation may also rest on runs that weren't added for it."]}}